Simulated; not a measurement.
{"formula": "NH4CoPO4·H2O", "space_group": "Pnma", "property": "orbital make-up of the electronic states", "method": {"name": "r²SCAN+U+rVV10 (U = 2.3 eV on Co), with Löwdin's projections of the states", "program": "our DFT code", "known_error": "In our tests on eleven compounds of Cr to Ni, VASP's U, which acts on other orbitals than our DFT code's, gave the d states 1 to 9 points more of the valence edge, in one made the lowest empty state another band's, and moved the d states' centre up by up to 0.4 eV and the anion's p down by up to 0.6 in the five where those were compared, while another choice of orbitals often changes a share by 10 to 60% of itself."}, "notes": ["Our DFT code projects the states on free atoms' orbitals, made orthogonal by Löwdin's method, and our own script averages over energy, so counts and shares are approximate.", "A shell's centre is the mean energy of the middle 80% of its filled states, over all its element's atoms, and its marks are the means around their 10% and 90% points. Its count includes its share of the bonds, so a formally empty shell has one too.", "What a shell has below the lowest energy that is counted, as in the 2s bands of N, O and F, is left out, so its count can be short.", "Energies are from the valence-band top, and states are counted down to −12 eV. A shell may have gaps between its marks, so its centre is a mean and needn't be a level. Weight in a distant band can pull a mark far out, and the centre too.", "The U lowers the filled states of the shell that it acts on and raises the empty ones, so these figures depend on its size.", "The shares of the highest filled and the lowest empty state are means over any states that are degenerate with them. Those within 0.3 eV can differ, since a flatter band nearby can outweigh that state.", "The rest of the states lies in shells that aren't named, such as most elements' outer s, or in no orbital, as between the atoms. Most metals' empty p shells aren't projected on, so their neighbours' counts and shares take in part of that weight.", "The remaining notes are on the crystal's structure and ground state.", "In our tests on oxides, the gap in r²SCAN with a U missed measured ones by 0.5 eV on average, and was about as often too wide as too narrow.", "r²SCAN+U+rVV10 can choose the wrong magnetic order, or give one to a crystal that really has none."], "caution": "The crystal's structure or ground state is in some doubt; see the notes after the results.", "values": {"filled_shells": {"N 2p": {"electrons_per_atom": 4.2, "centre_eV": -8.15, "lower_mark_eV": -8.9, "upper_mark_eV": -5.4}, "H 1s": {"electrons_per_atom": 0.4, "centre_eV": -8.36, "lower_mark_eV": -9.0, "upper_mark_eV": -6.8}, "Co 3d": {"electrons_per_atom": 7.2, "centre_eV": -2.52, "lower_mark_eV": -5.4, "upper_mark_eV": -0.5}, "P 3p": {"electrons_per_atom": 1.1, "centre_eV": -5.82, "lower_mark_eV": -7.3, "upper_mark_eV": -3.3}, "O 2p": {"electrons_per_atom": 5.1, "centre_eV": -3.99, "lower_mark_eV": -7.7, "upper_mark_eV": -1.4}}, "shares_within_0.3_eV_of_the_valence_band_top_percent": {"Co 3d": 61, "O 2p": 38, "the rest": 1}, "shares_within_0.3_eV_of_the_conduction_band_bottom_percent": {"Co 3d": 95, "O 2p": 3, "the rest": 1}, "shares_of_the_highest_filled_state_percent": {"Co 3d": 59, "O 2p": 40, "the rest": 1}, "shares_of_the_lowest_empty_state_percent": {"Co 3d": 95, "O 2p": 3, "the rest": 2}}, "structure": {"cell": {"a": 17.42, "b": 5.594, "c": 4.752}, "sites": [["N", "4c", 0.014, 0.25, 0.2434], ["H", "4c", 0.4778, 0.25, 0.4315], ["H", "4c", 0.4818, 0.25, 0.071], ["H", "8d", 0.0472, 0.0982, 0.2408], ["H", "8d", 0.155, 0.1111, 0.8164], ["Co", "4c", 0.2371, 0.25, 0.3897], ["P", "4c", 0.3467, 0.25, 0.817], ["O", "4c", 0.1474, 0.25, 0.6947], ["O", "4c", 0.333, 0.25, 0.1319], ["O", "4c", 0.4335, 0.25, 0.7567], ["O", "8d", 0.1914, 0.5302, 0.1692]], "relaxed_in": "r²SCAN+U+rVV10 (U = 2.3 eV on Co)", "starting_structure": "a calculated one from the Materials Project"}, "ground_state": {"method": "r²SCAN+U+rVV10", "program": "our DFT code", "energy_above_hull_meV_per_atom": 0, "magnetic_order": "antiferromagnetic"}, "notes_on_the_results": {"notes": ["The remaining notes are on the crystal's structure and ground state.", "The electrons with a U may settle in several states, and this is the lowest that a search found in this cell."]}, "run_times": {"this_property": ["Our DFT code, r²SCAN+U+rVV10 single point with density of states (56 atoms, 90 k-points, 480-point k-mesh for the density of states, spin-polarised): 11 min on 16 vCPUs (AMD EPYC)."]}}